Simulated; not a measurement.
{"formula": "CaGe2O5", "space_group": "Pbam", "property": "lattice thermal conductivity", "of": {"temperature_K": 300}, "method": {"name": "the phonons' Boltzmann equation with three-phonon, four-phonon and isotope scattering, and wave-like tunnelling between branches, on forces from r²SCAN", "program": "The DFT code, phono3py 4.13 and FourPhonon 1.3, with our own scripts for the force constants", "known_error": "In our test of r²SCAN near 300 K on 44 crystals that are bonded in three dimensions, it lay typically 13% above single crystals' measured values and 50% above polycrystals', and one in ten was off by a factor of 2."}, "notes": ["The crystal is taken as perfectly ordered, and any mixing of its elements on one kind of site, as in a solid solution, would usually lower the conductivity, and greatly if their masses differ widely.", "The conductivity is a mean over directions, for the perfect lattice as it is at 0 K, whether or not that survives to this temperature.", "The force constants were fitted to the forces in 46 randomly displaced supercells, with Born charges found by perturbation theory with r²SCAN.", "The strongest bonds set the cubic forces' share, which says little of a loosely held atom.", "The carriers' medians are weighted by the heat that each mode carries, and that of the free path needn't be the product of the other two. These medians follow whichever modes still carry the heat, so more scattering can raise them.", "Branches are counted from the lowest at each wavevector.", "The phonons' mesh has 175 wavevectors, and a listed mode's share of the heat is that of all its equivalent wavevectors together. The modes nearest Γ also stand for the longer waves that the mesh misses, so their shares, and those of the lowest frequencies, depend on the mesh.", "Tunnelling between branches is in the conductivity, and is left out of the shares of the heat and of the medians.", "The grains' walls are taken to scatter every phonon. The values by axis within one grain have the bulk crystal's tunnelling.", "An element's sites are numbered in the order in which the structure lists them.", "Wavevectors q are in the reciprocal axes of the conventional cell.", "The remaining notes are on the crystal's structure and ground state.", "The measured crystal that matches it was made under high pressure, and may be only metastable at normal pressure.", "The gap in r²SCAN is typically 20 to 30% too narrow, by our tests."], "structure": {"cell": {"a": 7.314, "b": 8.294, "c": 5.722}, "sites": [["Ca", "4g", 0.1352, 0.3337, 0], ["Ge", "4e", 0, 0, 0.2466], ["Ge", "4h", 0.1086, 0.6458, 0.5], ["O", "4f", 0, 0.5, 0.2918], ["O", "4g", 0.1573, 0.0552, 0], ["O", "4h", 0.1567, 0.0719, 0.5], ["O", "8i", 0.1057, 0.7926, 0.2602]], "relaxed_in": "r²SCAN", "starting_structure": "a measured one from the Crystallography Open Database"}, "values": {"conductivity_W_per_m_K": 10, "conductivity_by_axis_W_per_m_K": {"a": 7.7, "b": 12, "c": 12}, "isotopically_pure_conductivity_W_per_m_K": 11, "conductivity_in_100_nm_grains_W_per_m_K": 6.2, "conductivity_by_axis_within_one_100_nm_grain_W_per_m_K": {"a": 4.2, "b": 6.9, "c": 7.4}, "frequency_below_which_heat_is_carried_in_100_nm_grains_cm-1": {"50%": 100, "90%": 274}, "percent_of_heat_by_the_lowest_three_branches_in_100_nm_grains": 59, "lattice_thermal_diffusivity_mm2_per_s": 3.8, "isochoric_heat_capacity_MJ_per_m3_K": 2.75, "heat_carriers": {"median_free_path_nm": 63, "median_speed_km_per_s": 4.0, "median_lifetime_ps": 15, "percent_of_heat_capacity_that_carries_half_the_heat": 0.57}, "frequency_below_which_heat_is_carried_cm-1": {"50%": 79, "90%": 196}, "percent_of_heat_by_frequency_cm-1": {"0 to 50": 17, "50 to 100": 50, "100 to 150": 17, "150 to 200": 6, "200 to 250": 3, "250 to 300": 2, "300 to 350": 1, "over 350": 4}, "percent_of_heat_by_branch": {"1": 24, "2": 24, "3": 26, "4": 4, "5": 3, "6": 2, "7 to 96": 16}, "modes_that_carry_the_most_heat": [{"branch": 3, "at": "q = (0, 0, 1/7)", "equivalent_wavevectors": 2, "frequency_cm-1": 68, "speed_km_per_s": 7.9, "lifetime_ps": 31, "percent_of_heat": 4.7}, {"branch": 3, "at": "q = (0, 1/5, 0)", "equivalent_wavevectors": 2, "frequency_cm-1": 66, "speed_km_per_s": 8.0, "lifetime_ps": 27, "percent_of_heat": 4.1}, {"branch": 3, "at": "q = (1/5, 1/5, 0)", "equivalent_wavevectors": 4, "frequency_cm-1": 89, "speed_km_per_s": 6.8, "lifetime_ps": 18, "percent_of_heat": 3.8}, {"branch": 3, "at": "q = (0, 1/5, 1/7)", "equivalent_wavevectors": 4, "frequency_cm-1": 90, "speed_km_per_s": 7.4, "lifetime_ps": 16, "percent_of_heat": 3.6}, {"branch": 1, "at": "q = (1/5, 0, 1/7)", "equivalent_wavevectors": 4, "frequency_cm-1": 51, "speed_km_per_s": 3.8, "lifetime_ps": 52, "percent_of_heat": 3.4}, {"branch": 3, "at": "q = (1/5, 0, 0)", "equivalent_wavevectors": 2, "frequency_cm-1": 59, "speed_km_per_s": 6.2, "lifetime_ps": 31, "percent_of_heat": 3.3}, {"branch": 2, "at": "q = (0, 1/5, 0)", "equivalent_wavevectors": 2, "frequency_cm-1": 34, "speed_km_per_s": 4.2, "lifetime_ps": 70, "percent_of_heat": 2.9}, {"branch": 2, "at": "q = (1/5, 0, 0)", "equivalent_wavevectors": 2, "frequency_cm-1": 38, "speed_km_per_s": 4.1, "lifetime_ps": 59, "percent_of_heat": 2.8}], "heat_capacity_weighted_anharmonic_linewidth_percent_of_frequency": 1.3, "cubic_forces_at_classical_thermal_displacements_percent_of_harmonic": 13, "four_phonon_percent_of_heat_carrying_phonons_scattering": 3, "tunnelling_percent_of_conductivity": 6}, "ground_state": {"method": "r²SCAN", "program": "dft", "energy_above_hull_meV_per_atom": 0, "magnetic_order": "none"}, "notes_on_the_results": {"notes": ["The conductivity would be 3% higher without four-phonon scattering, and unchanged in the relaxation-time approximation.", "Our own correction for the longest sound waves, which phono3py's mesh samples poorly, gives 19% of the conductivity.", "Tunnelling isn't calculated again for the mean values without four-phonon scattering, with one isotope of each element and in grains, but is held at 0.60 W/(m K).", "By the fitted force constants, the lowest optical mode at Γ is 121 cm⁻¹, moving the atoms mostly along a, with 51% of its kinetic energy on Ge (39% on Ge1 and 12% on Ge2), 33% on O (11% on O1) and 15% on Ca; and the lowest mode of the waves that double the cell, at q = (0, 1/2, 0), is 79 cm⁻¹, moving the atoms mostly along a, with 54% of its kinetic energy on Ge (31% on Ge1 and 23% on Ge2), 29% on O and 16% on Ca.", "A separate calculation of its harmonic spectrum, by frozen waves, found no imaginary mode at its own wavevectors."]}, "run_times": {"this_property": ["Drawing of randomly displaced supercells: 2 s on 4 vCPUs (AMD EPYC).", "r²SCAN single point, 50 runs: from 12 s (96 atoms, 4 k-points) to 52 s (160 atoms, 2×2×2 k-mesh) on 16 vCPUs, summing to 21 min.", "r²SCAN DFPT permittivity and Born charges with their ground state (32 atoms, 24 k-points, further k-points of its own for the field's response): 35 s on 16 vCPUs (AMD EPYC).", "phono3py and FourPhonon, phonon Boltzmann transport with three-phonon scattering and randomly sampled four-phonon processes, after a fit of force constants to given forces (32 atoms, 175 three-phonon q-points): 8.0 min on 16 vCPUs (AMD EPYC).", "Together these used 7.8 vCPU-hours."]}}